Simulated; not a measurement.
{"formula": "Rh2HfGe", "space_group": "I4/mmm", "property": "relaxed structure and formation energy", "method": {"name": "r²SCAN", "program": "dft", "known_error": "On alloys and other crystals with few anions or none in our tests, it missed measured formation enthalpies by 0.05 eV per atom and volumes by 1.5% on average. Its competing phases and elements may have used any of our builds. Put on one zero, their energies agreed within 0.13 meV per atom in nine of ten, but about one magnetic run in fifty ended in another state."}, "notes": ["A learned potential took the relaxation's first steps, and DFT finished it. No distortion of lower symmetry was looked for, except any that an order of spins or orbitals brings, so the crystal may be unstable against one.", "The values with spin–orbit coupling rest on a further run, with no atom moved. All the others leave it out.", "The hull is built from a list of measured and predicted phases of these elements, in the same method. Most of those were relaxed by a learned potential and then loosely by DFT, which in a few left the potential's cell as it was.", "In our tests the cohesive energies of 22 transition metals missed by 0.4 eV per atom on average, and a compound carries its elements' errors in proportion.", "The states at the Fermi level are averaged over about 0.1 eV.", "The formation energy is relative to fcc Rh, hcp Hf and diamond Ge."], "values": {"formation_energy_eV_per_atom": -0.839, "energy_above_hull_meV_per_atom": 69, "cohesive_energy_eV_per_atom": 6.12, "band_gap_eV": 0.0, "states_at_fermi_level_per_eV_per_atom": 0.21, "unenhanced_sommerfeld_coefficient_mJ_per_K2_per_mol_of_atoms": 0.49, "density_g_per_cm3": 12.39, "volume_Å3_per_atom": 15.31, "magnetic_order": "none", "formation_energy_with_spin_orbit_eV_per_atom": -0.841, "band_gap_with_spin_orbit_eV": 0.0, "states_at_fermi_level_with_spin_orbit_per_eV_per_atom": 0.18, "dimensions_of_bonding": 3, "is_polar": false, "nearest_neighbours_Å": {"Rh–Ge": 2.75, "Rh–Hf": 2.75}, "neighbours": {"Rh": "4 Hf at 2.75 Å, 4 Ge at 2.75 Å and 4 Rh at 2.87 Å [cuboctahedron]", "Hf": "8 Rh at 2.75 Å and 4 Ge at 2.87 Å [cuboctahedron]", "Ge": "8 Rh at 2.75 Å and 4 Hf at 2.87 Å [cuboctahedron]"}, "lowest_mixture_of_other_formulas": [{"formula": "Hf4Rh7Ge6", "space_group": "Im-3m", "share_of_atoms": 0.472, "formation_energy_eV_per_atom": -0.866, "structure_is_by_analogy": true}, {"formula": "Hf2Rh5Ge", "space_group": "Pbam", "share_of_atoms": 0.444, "formation_energy_eV_per_atom": -0.948, "structure_is_from": "Alexandria"}, {"formula": "HfRhGe", "space_group": "Pnma", "share_of_atoms": 0.083, "formation_energy_eV_per_atom": -0.935, "structure_is_from": "the Materials Project"}], "energy_above_that_mixture_meV_per_atom": 69}, "structure": {"cell": {"a": 4.058, "c": 7.434}, "sites": [["Rh", "4d", 0, 0.5, 0.25], ["Hf", "2a", 0, 0, 0], ["Ge", "2b", 0, 0, 0.5]], "relaxed_in": "r²SCAN", "before_relaxation": {"source": "a calculated one from the Alexandria database", "space_group": "I4/mmm", "cell": {"a": 4.098, "c": 7.453}, "sites": [["Rh", "4d", 0, 0.5, 0.25], ["Hf", "2a", 0, 0, 0], ["Ge", "2b", 0, 0, 0.5]]}}, "notes_on_the_results": {"notes": ["Another structure of this formula, one from OQMD in space group Cmcm, lies 21 meV per atom below the crystal. That structure has a formation energy of −0.860 eV per atom and 15.8 Å³ per atom, and is listed with 8 atoms in its primitive cell. On its own mesh of k-points, that structure's gap is zero in r²SCAN.", "No lower state came from starting with parallel spins.", "Its electrons could fill whole bands, but these overlap the next by at least 0.71 eV."]}, "run_times": {"relaxation_and_ground_state": ["The learned potential PET-MAD, first guess at the structure, which DFT may not use (4 atoms): 11 s on 4 vCPUs (AMD EPYC).", "r²SCAN single point, 4 runs (4 atoms): from 5 s (576 k-points, light settings) to 8 s (576 k-points, spin-polarised, light settings) on 4 vCPUs (AMD EPYC), summing to 26 s.", "r²SCAN relaxation (4 atoms, 600 k-points, 5 steps): 10 s on 4 vCPUs (AMD EPYC).", "r²SCAN relaxation (4 atoms, 3,456 k-points, 3 steps): 8 s on 16 vCPUs (AMD EPYC).", "r²SCAN single point with band energies (4 atoms, 800 k-points, bands at 301 k-points): 8 s on 4 vCPUs (AMD EPYC).", "r²SCAN single point with density of states (4 atoms, 14×14×14 k-mesh): 16 s on 4 vCPUs (AMD EPYC).", "r²SCAN+SOC single point with density of states (4 atoms, 14×14×14 k-mesh): 13 s on 16 vCPUs (AMD EPYC).", "Together these used 10 vCPU-minutes."]}}